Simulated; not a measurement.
{"formula": "AgGaS2", "space_group": "Pna2_1", "property": "self-trapping of a carrier as a small polaron", "of": {"carrier": "electron"}, "method": {"name": "r²SCAN supercell at one k-point, searched from several distortions in PBEsol, with the carrier's self-interaction avoided by taking its energy from an orbital of the distorted, neutral cell and its forces from a run with a twentieth of it, and corrected for the cell's size", "program": "VASP 6.6.1, with our DFT code for the permittivities, and pydefect 0.10.1 for the correction", "known_error": "In 34 cases in oxides and halides, of which only three were free holes, it agreed with measurement on whether a carrier traps itself."}, "notes": ["A starting distortion around a single atom was calculated for Ga and Ag, and for no other element.", "The remaining notes are on the crystal's structure and ground state.", "r²SCAN puts Cu's and Ag's filled d levels too high, so such a compound's gap is typically 0.6 to 1.1 eV too narrow, and can close."], "caution": "Some of these results are doubtful; see the notes after them.", "structure": {"cell": {"a": 6.631, "b": 8.043, "c": 6.478}, "sites": [["Ag", "4a", 0.0856, 0.1263, 0], ["Ga", "4a", 0.0689, 0.6261, 0.008], ["S", "4a", 0.0589, 0.6083, 0.6545], ["S", "4a", 0.1001, 0.1404, 0.6097]], "relaxed_in": "r²SCAN", "starting_structure": "a guess, made by putting other elements into another crystal's structure, and relaxing or resizing it with learned potentials"}, "values": {"trapping_energy_eV": 0.0}, "ground_state": {"method": "r²SCAN", "program": "our DFT code", "energy_above_hull_meV_per_atom": 0, "magnetic_order": "none"}, "notes_on_the_results": {"notes": ["The supercell has 64 atoms, and its images lie 12.3 Å apart. In that cell, at one mean-value k-point, away from Γ, VASP relaxed three starting distortions with PBEsol, in which none bound the electron, and then the likeliest that hadn't stayed localised with r²SCAN. In r²SCAN, at that k-point, the undistorted cell's lowest empty orbital is 51% on S, 33% on Ga and 16% on Ag, counting only what lies within spheres about the atoms, which would miss much of it if it is s-like.", "No self-trapped electron was found. Held on a single Ga (one with 4 S neighbours), it costs 0.84 eV more than a free electron at the conduction-band bottom, and is on the verge of spreading out. So the trapping energy is given as 0. A large polaron, wider than the cell, isn't ruled out.", "Another form of this crystal is 3 meV per atom lower, so this one may be unstable to a distortion that this supercell can't hold."]}, "run_times": {"this_property": ["Our DFT code, r²SCAN single point (16 atoms, 36 k-points): 17 s on 4 vCPUs (AMD EPYC).", "Our DFT code, r²SCAN DFPT Γ-point phonons, permittivity and Born charges with their ground state (16 atoms, 48 k-points, further k-points of its own for the field's response): 1.9 min on 16 vCPUs (AMD EPYC).", "pydefect, finite-size charge corrections, 2 runs: 2 s each on 4 vCPUs (Intel Xeon)."]}}